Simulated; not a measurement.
{"what": "Modifying a surface, as before an etch: added HCl, on Si(111), with one H on each top Si atom", "coverage": "6 HCl molecules in the cell, which is 5.2 per nm², or 2/3 for each (1×1) cell of the unreconstructed face", "series": "The coverage changes, through 1, 2, 3, 4 and 6 in the cell.", "method": "Plane-wave PAW DFT in our DFT code, with a smooth cutoff centred on 570 eV, a Γ-centred 3×3 mesh, a dipole correction, and Gaussian smearing of 0.02 eV, extrapolated to zero. Slabs and gases were relaxed in r²SCAN+rVV10. RPBE, rev-vdW-DF2 and HSE06 are single points on the r²SCAN+rVV10 structures and lattice, and of those only rev-vdW-DF2 has dispersion. The cell keeps the untreated lattice, so a modified layer can be strained. Energies have no zero-point, thermal or spin–orbit terms, and none is a barrier. Each slab's energy had a search for lower electronic states, spin-polarised ones included (a lighter one in HSE06). Each gas is the lowest of a few shapes, in each functional's own lowest spin, which needn't be the measured ground state.", "starting_surface": "H₁₈Si₅₄, over 115.2 Å². The slab was cut from the bulk crystal, with 3 bilayers and an H-capped back. The lowest bilayer and its H are held.", "search": "Basin hopping with short anneals, on the learned potentials PET-MAD-XS and PET-MAD-S (1.6), which have no spin, tried 14,371 structures, with the added atoms on the surface, in its bonds and beneath it. From the lowest, 400 more were tried on another learned potential. The lowest structures on like materials, at a neighbouring coverage (after a further search) and with other added elements were also tried here, first on a learned potential. The surface's own atoms could move, but none was added or lost. A structure didn't count if a molecule had come off (but for a hydride that hydrogen bonds hold), if two like added atoms had bonded, if one lay among the held atoms, or if it stood over 6 Å above the starting top. DFT calculated 20 of them and relaxed 15, with PET-MAD-S choosing the optimiser's steps. The lowest in this cell needn't be the real surface's form, nor one that it can reach.", "known_errors": "This kind's check against measurements passed for structures, and missed for energies and levels. In r²SCAN+rVV10, 25 bond lengths of adatoms on metals, Si and Ge were off by a mean 1.3% (0.03 Å), and the commonest site was right in all 30 layers, though for I on Ni(100) the lowest structure was a rebuilt one, and not the measured overlayer. It overbound H, O, Cl and I on metals by a mean 12% of the bond to the free atom (0.41 eV in 14 cases, against a mark of 8%), and by 28% in the four with a halogen. On those 14, rev-vdW-DF2 erred by 12% and RPBE by 5%. They take the lowest calculated coverage, which can be below the measured one. In r²SCAN+rVV10, eight changes of a work function, ionisation energy or electron affinity were off by a mean 38% (0.51 eV, against a mark of 25%), and 11 of 12 measured signs were right. The largest error was 87% (2.6 eV), for O on diamond, where the search found a rebuilt layer that the real surface needn't have. No binding energy was checked on a semiconductor. Against nine measured enthalpies of reactions among main-group gases, the bare electronic energies were off by a mean 2% (0.16 eV) in r²SCAN+rVV10, 8% in RPBE, 5% in rev-vdW-DF2 and 2% in HSE06. Against four of tungsten's fluorides, which also lack spin–orbit coupling, r²SCAN+rVV10 overbound by a mean 7% (0.9 eV). Removal energies haven't been checked against measurements, and aren't etch rates. They can jump by several eV between coverages, with how well the hole heals. Of about 1,600 whose remaining atoms another calculation also reached, a fifth were over 10% lower with the rest in its lowest known form. RPBE's removal energies can be far below the others'. In one test each on Si, TiN and HfO₂, relaxing the slabs in RPBE at its own volume raised them by 1, 5 and 19% (up to 0.65 eV), which closed under a fifth of that difference. A second search, twice as hard and from another seed, ended over 0.05 eV a cell above or below the first in 3 of 78 plain overlayers, and in 33 of 76 rebuilt layers. Those 33 differed by a median 3% of the mean reaction energy (0.04 eV), and four by over 10%. On the same structures and one k-point, VASP differed from our DFT code by a mean 0.7% in both 173 reaction energies (0.01 eV) and 100 removal energies (0.03 eV). Lower structures can still have been missed. A rebuilt layer's shift of levels depends on the structure that its search ended in, which all the methods share. In 76 such layers a second search moved it by a mean 22% (0.24 eV) in r²SCAN+rVV10, and by up to 2 eV, with a change of sign. It moved 78 plain overlayers' shifts by a mean 4%, and seven of those by 0.05 to 0.5 eV.", "lowest_structure_in_r²SCAN+rVV10": "Back bonds broken in the cell: 6. Added atoms that lie beneath a neighbour: 1. Atoms other than H, N, O, S and halogens that lie over 1.2 Å from the starting places that they best match: 3 Si (up to 4.3 Å; 3 lifted by over 1.5 Å, and at most 3.6). Still whole: 0 of the 6 HCl.", "reaction_energies_eV (negative is downhill)": [{"reaction": "HCl(g) → HCl(surface, split or whole)", "mean_from_the_starting_surface": {"r²SCAN+rVV10": -0.71, "RPBE": -0.38, "rev-vdW-DF2": -0.66, "HSE06": -0.52}, "methods_on_its_sign": "they agree", "mean_from_4_to_6_in_the_cell": {"r²SCAN+rVV10": -0.74, "RPBE": -0.45, "rev-vdW-DF2": -0.69, "HSE06": -0.56}}], "taking_off_an_atom": {"about": "The energy to take one atom of the surface into the gas, alone or with ligands from within 5 Å. PET-MAD-S ranked up to 12 unlike atoms that have enough within that reach, mostly with only their own and the nearest others, and DFT relaxed what the easiest of those left behind. That had no further search, so each value is an upper bound on its reaction's energy in this cell. A lone atom was taken from a modified site. Bonds and moves are net changes, since a like atom can drop into the hole. Only these products were tried.", "from_this_surface": [{"leaves_as": "SiCl₃(g)", "its_unpaired_electrons_in_r²SCAN+rVV10": 1, "energy_eV": {"r²SCAN+rVV10": 3.3, "RPBE": 2.41, "rev-vdW-DF2": 3.28, "HSE06": 2.94}, "methods_on_the_sign": "they agree", "bonds_cut": {"Si–Si": 1, "Si–H": 1, "Si–Cl": 1}, "net_bonds_gained_by_the_rest": {"Si–H": 1}, "its_ligands": "It had 2 of its 3 ligands, and took 1 from other atoms.", "atoms_tried": 5, "largest_move_of_the_rest_Å": 2.3}, {"leaves_as": "SiCl₂(g)", "its_unpaired_electrons_in_r²SCAN+rVV10": 0, "energy_eV": {"r²SCAN+rVV10": 1.96, "RPBE": 1.0, "rev-vdW-DF2": 1.68, "HSE06": 1.48}, "methods_on_the_sign": "they agree", "bonds_cut": {"Si–Si": 1, "Si–H": 1}, "net_bonds_gained_by_the_rest": {"Si–H": 1}, "its_ligands": "It had 2 of its 2 ligands already.", "atoms_tried": 9, "largest_move_of_the_rest_Å": 2.31}, {"leaves_as": "SiCl₄(g)", "its_unpaired_electrons_in_r²SCAN+rVV10": 0, "energy_eV": {"r²SCAN+rVV10": 1.48, "RPBE": 0.63, "rev-vdW-DF2": 1.45, "HSE06": 0.94}, "methods_on_the_sign": "they agree", "bonds_cut": {"Si–Cl": 1, "Si–Si": 1}, "net_bonds_gained_by_the_rest": {"Si–Si": 1}, "its_ligands": "It had 3 of its 4 ligands, and took 1 from other atoms.", "atoms_tried": 2, "largest_move_of_the_rest_Å": 2.92}], "from_the_starting_surface": [{"leaves_as": "SiH(g)", "its_unpaired_electrons_in_r²SCAN+rVV10": 1, "energy_eV": {"r²SCAN+rVV10": 6.97, "RPBE": 5.94, "rev-vdW-DF2": 6.39, "HSE06": 6.96}, "methods_on_the_sign": "they agree", "bonds_cut": {"Si–Si": 3}, "its_ligands": "It had 1 of its 1 ligand already.", "atoms_tried": 2, "largest_move_of_the_rest_Å": 0.11, "doubts": ["Some of these results are doubtful; see the notes after them."], "notes_on_the_results": {"doubts": ["It has little or no gap in r²SCAN+rVV10, and the mesh was chosen for a slab with one."]}}]}, "the_modified_layer": {"about": "All in r²SCAN+rVV10, as means over each group. For the surface's own atoms, two numbers are the values before and after the modification. Bonds are judged by distance. A back bond joins two of the starting surface's atoms, other than H and terminal groups, and counts as broken once it's 25% longer or another atom has gone into it. ICOHP (more negative for a stronger covalent bond, and not a bond energy) and the bond order ICOBI come from our DFT code's own, still provisional projection, and compare only between bonds of the same elements. Bader's charges are left out where their basins are in doubt. Löwdin's depend on the projection, and show only trends.", "added_atoms": [{"atoms": "5 Cl, bonded to 1 Si", "height_over_those_Å": 1.16, "Bader_charge_e": -0.77, "Löwdin_charge_e": -0.22, "Cl–Si": {"length_Å": 2.058, "ICOHP_eV": -7.15, "ICOBI": 0.89}}, {"atoms": "1 Cl, bonded to 1 Si, with at least one of those over 0.6 Å above it", "height_over_those_Å": -1.16, "Bader_charge_e": -0.77, "Löwdin_charge_e": -0.23, "Cl–Si": {"length_Å": 2.054, "ICOHP_eV": -7.18, "ICOBI": 0.88}}, {"atoms": "6 H, bonded to 1 Si", "height_over_those_Å": 0.76, "Bader_charge_e": -0.66, "Löwdin_charge_e": -0.06, "H–Si": {"length_Å": 1.484, "ICOHP_eV": -6.11, "ICOBI": 0.93}}], "lowest_and_highest_added_atom_over_the_starting_top_Å": [-3.19, 3.85], "mean_distance_to_the_nearest_like_added_atom_Å": {"Cl": 3.43, "H": 2.9}, "the_surface's_atoms": [{"atoms": "1 Si, bonded to 1 Cl of the added atoms", "rise_Å": -0.04, "Bader_charge_e": [0.67, 0.56], "change_of_Löwdin_charge_e": 0.23, "back_bonds_an_atom": {"before": 3.0, "kept": 3.0}, "kept_back_bonds": {"to": "Si", "length_Å": [2.346, 2.345], "ICOHP_eV": [-5.55, -5.54], "ICOBI": [0.938, 0.911]}}, {"atoms": "1 lifted Si, bonded to 2 Cl and 1 H of the added atoms", "rise_Å": 3.29, "Bader_charge_e": [-0.01, null], "change_of_Löwdin_charge_e": 0.78, "back_bonds_an_atom": {"before": 4.0, "kept": 1.0, "broken": 3.0}, "kept_back_bonds": {"to": "Si", "length_Å": [2.346, 2.34], "ICOHP_eV": [-5.55, -5.59], "ICOBI": [0.938, 0.905]}}, {"atoms": "1 lifted Si, bonded to 3 Cl of the added atoms", "rise_Å": 3.62, "Bader_charge_e": [0.67, 1.82], "change_of_Löwdin_charge_e": 0.78, "back_bonds_an_atom": {"before": 3.0, "kept": 1.0, "broken": 2.0}, "kept_back_bonds": {"to": "Si", "length_Å": [2.346, 2.338], "ICOHP_eV": [-5.55, -5.64], "ICOBI": [0.938, 0.891]}}, {"atoms": "3 Si, bonded to 1 H of the added atoms", "rise_Å": 0.05, "Bader_charge_e": [0.22, 0.92], "change_of_Löwdin_charge_e": 0.12, "back_bonds_an_atom": {"before": 3.7, "kept": 2.7, "broken": 1.0}, "kept_back_bonds": {"to": "Si", "length_Å": [2.352, 2.344], "ICOHP_eV": [-5.53, -5.58], "ICOBI": [0.928, 0.94]}}, {"atoms": "1 lifted Si, bonded to 2 H of the added atoms", "rise_Å": 3.3, "Bader_charge_e": [-0.01, 1.72], "change_of_Löwdin_charge_e": 0.21, "back_bonds_an_atom": {"before": 4.0, "kept": 2.0, "broken": 2.0}, "kept_back_bonds": {"to": "Si", "length_Å": [2.346, 2.346], "ICOHP_eV": [-5.55, -5.57], "ICOBI": [0.938, 0.924]}}], "broken_back_bonds_in_the_cell": 6}, "levels_eV": {"about": "The edges are the highest filled and lowest empty levels on the mesh, from the vacuum over the top face. The whole slab's are often states of its untreated back. They are a thin slab's, which may be surface states, and aren't the bulk's ionisation energy or electron affinity.", "edges": {"r²SCAN+rVV10": {"before": {"whole_slab": [-4.92, -3.63]}, "after": {"whole_slab": [-5.61, -4.17]}}, "HSE06": {"before": {"whole_slab": [-5.15, -3.44]}, "after": {"whole_slab": [-5.9, -4.03]}}}, "rise_of_the_vacuum_level_over_the_held_atoms'_potential": {"r²SCAN+rVV10": 0.63, "RPBE": 0.62, "rev-vdW-DF2": 0.61, "HSE06": 0.68}}, "other_structures": {"others_that_r²SCAN+rVV10_relaxed_to_within_0.01_to_0.2_eV_a_cell": 4}, "structure": {"about": "Relaxed in r²SCAN+rVV10, in Cartesian Å, and without its 27 deepest atoms.", "cell": [[11.531, 0.0, 0.0], [-5.766, 9.986, 0.0], [0.0, 0.0, 30.0]], "added": ["Cl 6.06 3.32 15.87", "Cl 8.80 1.93 14.63", "Cl 3.66 6.62 13.93", "Cl 0.35 7.11 13.71", "H -2.51 5.29 13.60", "H 2.37 9.14 13.56", "H 6.70 5.99 13.47", "Cl 5.94 1.71 12.99", "Cl 2.04 1.12 12.57", "H -0.91 8.55 10.93", "H 7.68 2.12 8.85", "H -0.07 8.94 8.84"], "others": ["Si 7.09 2.95 14.15", "Si 7.68 4.94 13.07", "Si 2.19 7.76 13.05", "H 10.47 0.57 12.19", "H -2.65 7.48 12.18", "H 0.02 4.39 12.09", "H 3.90 4.33 12.04", "H 5.79 7.83 11.99", "H 8.61 1.60 11.08", "Si 9.91 0.92 10.86", "Si -2.13 7.72 10.81", "Si 7.71 4.61 10.74", "Si 2.14 7.68 10.72", "Si 0.02 4.44 10.60", "Si 3.90 4.38 10.55", "H 7.65 3.15 10.53", "Si 5.79 7.78 10.50", "Si 1.97 1.12 10.49", "H 0.90 8.45 10.47", "H 5.12 1.43 10.14", "Si -1.88 5.59 9.83", "Si 1.97 5.51 9.83", "Si 0.01 2.23 9.80", "Si 5.79 5.55 9.79", "Si 3.89 8.87 9.76", "Si -3.84 8.89 9.74", "Si 3.90 2.19 9.72", "Si -1.92 5.56 7.46", "Si 1.93 5.56 7.46", "Si -0.01 2.22 7.44", "Si 5.78 5.54 7.43", "Si 3.84 8.87 7.41", "Si -3.84 8.88 7.40", "Si 3.84 2.23 7.38", "Si 7.69 2.20 7.36", "Si -0.02 8.89 7.35", "Si -1.92 3.34 6.64", "Si 3.85 6.65 6.64", "Si 0.00 6.65 6.64", "Si 1.91 3.34 6.64", "Si -3.84 6.65 6.63", "Si 11.53 0.00 6.63", "Si 5.77 3.33 6.62", "Si 1.92 9.97 6.61", "Si 3.83 0.01 6.60"]}, "beyond_DFT": {"method": "The RPA is exact exchange and the random-phase approximation's correlation on PBEsol's orbitals, in our DFT code, as single points without spin on the r²SCAN+rVV10 structures, and rSE adds renormalised single excitations. The slabs have one shifted k-point, or 2×2 where that needed a large correction, and 10 Å or more of vacuum, and the response a cutoff of 200 eV, with our DFT code's own corrections for the mesh and that cutoff. A 2×2 mesh moved three such energies by at most 2%, and six with large corrections by 1 to 22% (about 0.02 eV at most). 400 eV moved three on Si(100) by about 1%. These values haven't been checked against measurements.", "k_mesh": "2×2", "reaction": "HCl(g) → HCl(surface, split or whole)", "mean_from_the_starting_surface_eV": {"RPA": -0.58, "RPA+rSE": -0.73}}, "run_times": ["r²SCAN+rVV10 relaxation of the starting surface in our DFT code, with other functionals' single points (72 atoms): 305 s on 16 vCPUs (AMD EPYC).", "r²SCAN+rVV10 relaxations of a gas in our DFT code, with other functionals' single points, 5 runs (2 to 5 atoms): 71 to 682 s each on 8 vCPUs (AMD EPYC).", "relaxations with the treatment undone, on the learned potential PET-MAD-S (1.6): 19 s on 16 vCPUs (AMD EPYC).", "r²SCAN+rVV10 relaxations of the surfaces that products leave behind, in our DFT code, with other functionals' single points, 3 runs (70 to 80 atoms): 1,026 to 1,881 s each on 16 vCPUs (AMD EPYC).", "HSE06 single points in our DFT code, from r²SCAN+rVV10's states, 2 runs (70 to 84 atoms): 48 to 73 s each on one H200.", "a look for atoms to remove, on the learned potential PET-MAD-S (1.6): 21 s on 16 vCPUs (Intel Xeon).", "basin hopping on the learned potentials PET-MAD-XS and PET-MAD-S (1.6), 3 runs (84 atoms): 1,930 to 3,278 s each on 16 vCPUs (AMD EPYC).", "random changes to structures, with no calculation, 2 runs: 4 s each on 4 vCPUs (AMD EPYC).", "relaxations with a learned potential, and not DFT, 6 runs (84 atoms): 1 to 32 s each on one shared H100.", "r²SCAN+rVV10 relaxations of a coverage's candidates in our DFT code, with other functionals' single points (84 atoms): 1,150 s on 16 vCPUs (AMD EPYC).", "HSE06 single points in our DFT code, from r²SCAN+rVV10's states (80 atoms): 31 s on one H100.", "the RPA on PBEsol's orbitals, in our DFT code, 2 runs (72 to 84 atoms): 33 to 40 s each on one H200.", "the RPA on PBEsol's orbitals, in our DFT code, 3 runs (2 to 84 atoms): 12 to 214 s each on one H100."]}